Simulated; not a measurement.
{"formula": "AgAlS2", "space_group": "R-3m", "property": "effective masses", "method": {"name": "r²SCAN without spin–orbit coupling or phonons, as the bare bands' conductivity masses, averaged over each edge's carriers at 300 K", "program": "The DFT code and BoltzTraP2 26.3.1", "known_error": "In our tests against HSE06 with spin–orbit coupling, r²SCAN's mean masses were 8% off for the electrons of 12 semiconductors and 13% off for the holes of nine, which were mostly too light."}, "notes": ["A carrier's mass is the harmonic mean over directions.", "The distance to the next band is the least at one k-point, among the states within 0.1 eV of the edge.", "Coordinates of k are in the reciprocal axes of the conventional cell.", "The remaining notes are on the crystal's structure and ground state.", "r²SCAN puts Cu's and Ag's filled d levels too high, so such a compound's gap is typically 0.6 to 1.1 eV too narrow, and can close."], "values": {"electron_mass_mₑ": 0.41, "electron_masses_by_direction_mₑ": {"in the ab plane": 0.42, "along c": 0.41}, "electron_density_of_states_mass_mₑ": 1.2, "effective_density_of_conduction_states_at_300_K_per_cm3": 3.4e+19, "conduction_bottom_at": "zone-boundary point k = (0.5, 0, 0.5)", "distance_to_the_next_conduction_band_eV": 1.76, "hole_mass_mₑ": 0.75, "hole_masses_by_direction_mₑ": {"in the ab plane": 0.65, "along c": 1.1}, "hole_density_of_states_mass_mₑ": 3.0, "effective_density_of_valence_states_at_300_K_per_cm3": 1.3e+20, "valence_top_at": "near k = (0, 0.12, 1.17)", "distance_to_the_next_valence_band_eV": 0.0}, "structure": {"cell": {"a": 3.53, "c": 21.859}, "sites": [["Ag", "3a", 0, 0, 0], ["Al", "3b", 0, 0, 0.5], ["S", "6c", 0, 0, 0.108]], "relaxed_in": "r²SCAN", "starting_structure": "a calculated one from the Alexandria database"}, "ground_state": {"method": "r²SCAN", "program": "dft", "energy_above_hull_meV_per_atom": 57, "magnetic_order": "none"}, "notes_on_the_results": {"notes": ["The remaining notes are on the crystal's structure and ground state.", "The crystal lies 57 meV per atom above another structure of this formula, a measured one (COD 1509153) in space group I-42d."]}, "run_times": {"this_property": ["r²SCAN single point with band energies, 7 runs (4 atoms, 196 k-points): from 4 s (bands at 1 k-point) to 9 s (bands at 320 k-points) on 4 vCPUs (AMD EPYC), summing to 47 s.", "BoltzTraP2, band interpolation and Boltzmann transport (4 atoms, 3 bands, 632 irreducible k-points): 47 s on 4 vCPUs (AMD EPYC).", "Together these used 6.3 vCPU-minutes."]}}